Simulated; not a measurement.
{"formula": "Li3NbO4", "space_group": "I-43m", "property": "dielectric response", "method": {"name": "r²SCAN perturbation theory, at 0 K", "program": "dft", "known_error": "In our tests against measurements, in r²SCAN, electronic permittivities under 5, in transition metals' compounds, were typically 10% off (4 crystals), and static ones under 20 were 4% off (85, mostly measured at room temperature)."}, "notes": ["The indices and the reflectance, at normal incidence, hold well below the gap and above the vibrations, and the polarisability is by Clausius and Mossotti's relation.", "Tensors have x along a and y in the plane of a and b, and a Born tensor is that of the atom at its site's listed position, with a row for each direction of the field. An element's sites are numbered in the structure's order.", "The listed frequencies are harmonic, at Γ and transverse, with each degenerate set given once. Stability away from Γ wasn't calculated.", "The static permittivity is for a cell that keeps its shape, so it leaves out any part from a piezoelectric strain.", "The remaining notes are on the crystal's structure and ground state.", "In a wide-gap oxide of Ti, V, Nb, Ta, Mo or W, the gap in r²SCAN is typically 0 to 15% below the measured edge of absorption, by our tests."], "values": {"static_permittivity": 17.3, "electronic_permittivity": 3.7, "ionic_permittivity": 13.6, "refractive_index": 1.92, "principal_refractive_indices": [1.922, 1.922, 1.922], "birefringence": 0.0, "reflectance_below_the_gap": 0.1, "electronic_polarisability_Å3_per_formula_unit": 8.36, "static_permittivity_tensor": [[17.3, 0, 0], [0, 17.3, 0], [0, 0, 17.3]], "electronic_permittivity_tensor": [[3.7, 0, 0], [0, 3.7, 0], [0, 0, 3.7]], "born_charges_e": [{"site": "Li", "mean": 1.17, "tensor": [[1.06, 0.24, 0.07], [0.24, 1.06, 0.07], [0.23, 0.23, 1.4]]}, {"site": "Nb", "mean": 4.88, "tensor": [[4.88, 0.34, 0.34], [0.34, 4.88, 0.34], [0.34, 0.34, 4.88]]}, {"site": "O1", "mean": -2.31, "tensor": [[-2.31, 0.19, 0.19], [0.19, -2.31, 0.19], [0.19, 0.19, -2.31]]}, {"site": "O2", "mean": -2.03, "tensor": [[-1.37, -0.07, 0.04], [-0.07, -1.37, 0.04], [-0.1, -0.1, -3.34]]}], "infrared_active_frequencies_cm-1": [186, 258, 264, 311, 311, 318, 337, 379, 431, 487, 569, 674, 774], "permittivity_that_each_adds": [0.82, 6.95, 0.71, 1.91, 0.07, 0.47, 1.13, 0.0, 0.54, 0.0, 0.03, 0.88, 0.04], "other_optical_frequencies_cm-1": [123, 145, 189, 222, 263, 269, 286, 291, 292, 302, 320, 324, 355, 363, 366, 376, 397, 413, 438, 454, 473, 516, 522, 735, 752, 827], "highest_polar_longitudinal_frequency_cm-1": 830}, "measured": ["Measured: static permittivity 15.8 (polycrystal, microwave dielectric measurement).", "Measured: static permittivity 15.8 (ceramic, at microwave frequency, sintered at 930 C for 2 h)."], "structure": {"cell": {"a": 8.397}, "sites": [["Li", "24g", 0.121, 0.121, 0.3938], ["Nb", "8c", 0.3594, 0.3594, 0.3594], ["O", "8c", 0.1134, 0.1134, 0.1134], ["O", "24g", 0.1229, 0.1229, 0.6373]], "relaxed_in": "r²SCAN", "starting_structure": "a measured one from the Crystallography Open Database"}, "ground_state": {"method": "r²SCAN", "program": "dft", "energy_above_hull_meV_per_atom": 0, "magnetic_order": "none"}, "notes_on_the_results": {"notes": ["Of the 13.6 that the ions add to the mean permittivity, 6.95 comes from the vibration at 258 cm⁻¹ (kinetic energy 53% Li, 29% O and 19% Nb), 1.91 from that at 311 cm⁻¹ (50% O and 45% Li) and 1.13 from that at 337 cm⁻¹ (77% O and 22% Li). The lowest vibration that adds 0.1 or more is at 186 cm⁻¹ (58% Nb, 31% Li and 11% O), and adds 0.82. The polar vibrations' mean frequency, weighted by what each adds and taken over inverse squares, is 276 cm⁻¹.", "The lowest optical vibration's kinetic energy is 66% Nb, 21% O and 13% Li, and the highest one's 92% O."]}, "run_times": {"this_property": ["r²SCAN DFPT Γ-point phonons, permittivity and Born charges with their ground state (32 atoms, 32 k-points): 5.3 min on 16 vCPUs (Intel Xeon)."]}}